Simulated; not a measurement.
{"formula": "USnBr6", "space_group": "P-1", "property": "magnetic ground state among collinear orders", "method": {"name": "r²SCAN+rVV10", "program": "dft", "known_error": "On compounds of Ce, Yb and the actinides in our tests, it told rightly whether a magnet has a net moment or is an antiferromagnet in 29 of 41, and gave moments to 30 of 43 that have no magnetic order. Its competing phases and elements may have used any of our builds. Put on one zero, their energies agreed within 0.13 meV per atom in nine of ten, but about one magnetic run in fifty ended in another state."}, "notes": ["The moments are spins alone, and a site's is that within a sphere whose radius is about 0.4 of its atom's shortest bond.", "The values with spin–orbit coupling rest on a further run, with no atom moved and the spins started along c. All the others leave it out. A small change in an actinide's spin doesn't show that the coupling matters little.", "A partly filled 5f shell has several states in r²SCAN, and a calculation can end in one that is up to 0.1 eV per atom above the lowest, with another gap and another ranking of the magnetic orders. An order of the 5f electrons can distort a crystal far more here than it really does: in our tests it strained a cubic one by 3.5%.", "The moments on uranium are the spins alone, without the orbital moment, which opposes the spin and is usually as large or larger. The real moments on uranium, and their order, may be quite different, or they may vanish.", "r²SCAN puts the filled 5f levels of uranium too high and the empty ones too low, so the real gap may be much wider than r²SCAN's, as it was by 1.5 to 2 eV in our tests of three dioxides.", "With spin–orbit coupling a gap in r²SCAN+rVV10 is usually too narrow, so it needn't be nearer the real one than the gap without."], "caution": "Some of these results are doubtful; see the notes after them.", "structure": {"cell": {"a": 7.325, "b": 7.328, "c": 12.666, "alpha": 95.39, "beta": 96.01, "gamma": 119.54}, "sites": [["U", "2i", 0.0831, 0.4158, 0.2501], ["Sn", "2i", 0.4205, 0.0856, 0.259], ["Br", "2i", 0.0604, 0.7032, 0.1266], ["Br", "2i", 0.1155, 0.1394, 0.3769], ["Br", "2i", 0.1819, 0.523, 0.6281], ["Br", "2i", 0.2823, 0.9349, 0.8743], ["Br", "2i", 0.3395, 0.3483, 0.122], ["Br", "2i", 0.4394, 0.7627, 0.3805]], "relaxed_in": "r²SCAN+rVV10", "starting_structure": "a guess, made by putting other elements into another crystal's structure, and relaxing or resizing it with learned potentials"}, "values": {"magnetic_order": "antiferromagnetic", "kind_of_order_is_decided_in_this_method": true, "net_moment_μB_per_formula_unit": 0.0, "site_moments_μB": {"U": [1.96, -1.96]}, "with_spin_orbit": {"sizes_of_spin_moments_μB": {"U": 1.84}}, "without_it_on_the_same_k_points": {"sizes_of_spin_moments_μB": {"U": 1.96}}, "list_of_orders": [{"order": "spins opposed in half of the U–U pairs at 6.69 Å, all at 7.33 Å and none at 7.37 Å", "energy_meV_per_magnetic_atom": -12.3}, {"order": "the ground state's order (spins opposed in none of the U–U pairs at 6.69 Å, half at 7.33 Å and all at 7.37 Å)", "energy_meV_per_magnetic_atom": -12.2}, {"order": "spins opposed in half of the U–U pairs at 6.69 Å, half at 7.33 Å and all at 7.37 Å", "energy_meV_per_magnetic_atom": -12.2}, {"order": "spins opposed in all of the U–U pairs at 6.69 Å, half at 7.33 Å and all at 7.37 Å", "energy_meV_per_magnetic_atom": -12.2}, {"order": "parallel spins", "energy_meV_per_magnetic_atom": 0}]}, "ground_state": {"method": "r²SCAN+rVV10", "program": "dft", "energy_above_hull_meV_per_atom": 17}, "notes_on_the_results": {"notes": ["By their coarse meshes of k-points, the list's energies can be several meV off.", "The crystal's relaxation began in space group C2/c with 16 atoms in the primitive cell, and didn't keep that symmetry.", "Spins are parallel out to 6.69 Å, and opposed in half of the U–U pairs at 7.33 Å and in all at 7.38 Å. The spins form (2 −1 0) layers 1.8 Å apart, two up and two down. With its spins parallel, the net moment is 2.00 μB per formula unit, which counts the spin outside the spheres too.", "This is the lowest state found from 15 collinear starts. The list's distances and energies, per U, are from rougher runs with fewer k-points, on the structure relaxed from parallel spins. With the two compared states relaxed and with the full k-points, this state lies 5.1 meV per U below parallel spins. The order that is lowest in the list ends 1.2 meV per U above this one. The list leaves out further states, from −12.2 up.", "The ground state's band edges weren't searched for again with spin–orbit coupling, so its gap with that may be too wide."]}}